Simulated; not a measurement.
{"formula": "Li4Er3TmS8", "space_group": "R-3m", "property": "effective masses", "method": {"name": "r²SCAN without spin–orbit coupling or phonons, as the bare bands' conductivity masses, averaged over each edge's carriers at 300 K", "program": "Our DFT code and BoltzTraP2 26.3.1", "known_error": "We have no test with 4f electrons in the core, and in our tests against HSE06 with spin–orbit coupling, r²SCAN's mean masses were 8% off for the electrons of 12 semiconductors and 13% off for the holes of nine, which were mostly too light."}, "notes": ["A carrier's mass is the harmonic mean over directions.", "The distance to the next band is the least at one k-point, among the states within 0.1 eV of the edge.", "Real 4f levels, which are left out, can lie within the gap, and then take the place of a band edge.", "The calculated cell is nearly 4 copies of a smaller one. That folds the bands, so the next band can be the same one, brought from another wavevector.", "The remaining notes are on the crystal's structure and ground state.", "Er and Tm are calculated as trivalent, with their 4f electrons held in the core, so those moments and levels are left out. Their PAW files are pslibrary's, regenerated with an added f projector that was set by agreement with VASP.", "Tm's empty 4f level may really lie below the conduction band, and narrow the gap.", "The gap in r²SCAN is usually too narrow, unless a real 4f level lies inside it."], "structure": {"cell": {"a": 7.72, "c": 18.463}, "sites": [["Li", "3a", 0, 0, 0], ["Li", "9e", 0.5, 0, 0], ["Er", "9d", 0.5, 0, 0.5], ["Tm", "3b", 0, 0, 0.5], ["S", "6c", 0, 0, 0.2493], ["S", "18h", 0.1661, 0.8339, 0.5825]], "relaxed_in": "r²SCAN", "starting_structure": "a calculated one from the Alexandria database"}, "values": {"electron_mass_mₑ": 0.5, "electron_masses_by_direction_mₑ": {"in the ab plane": 0.46, "along c": 0.58}, "electron_density_of_states_mass_mₑ": 1.0, "effective_density_of_conduction_states_at_300_K_per_cm3": 2.7e+19, "distance_to_the_next_conduction_band_eV": 0.01, "hole_mass_mₑ": 0.95, "hole_masses_by_direction_mₑ": {"in the ab plane": 2.1, "along c": 0.45}, "hole_density_of_states_mass_mₑ": 2.8, "effective_density_of_valence_states_at_300_K_per_cm3": 1.2e+20, "distance_to_the_next_valence_band_eV": 0.03}, "ground_state": {"method": "r²SCAN", "program": "our DFT code", "energy_above_hull_meV_per_atom": 0, "magnetic_order_without_4f_moments": "none"}, "run_times": {"this_property": ["Our DFT code, r²SCAN single point with band energies, 2 runs (16 atoms, 3×3×3 k-mesh): 8 s (bands at 1 k-point) and 14 s (bands at 31 k-points) on 4 vCPUs (Intel Xeon).", "Our DFT code, r²SCAN single point with band energies, 4 runs (16 atoms, 3×3×3 k-mesh): from 6 s (bands at 137 k-points) to 26 s (bands at 320 k-points) on 16 vCPUs, summing to 60 s.", "BoltzTraP2, band interpolation and Boltzmann transport (16 atoms, 6 bands, 255 irreducible k-points): 8 s on 4 vCPUs (AMD EPYC).", "Together these used 18 vCPU-minutes."]}}